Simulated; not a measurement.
{"formula": "Sr5Al9", "space_group": "R-3m", "property": "Raman spectrum", "method": {"name": "harmonic modes at Γ, from force constants by perturbation theory in r²SCAN", "program": "The DFT code, with our own scripts for the modes and their symmetries", "known_error": "In our tests on 8 metals, half of 23 measured Raman lines were met within 2.1%, but three were 13 to 15% off."}, "notes": ["The lines' areas aren't calculated.", "The k-points can move a metal's low modes far: in our tests a denser mesh raised one by half in one metal, and made a large imaginary one real in another."], "caution": "Some of these results are doubtful; see the notes after them.", "structure": {"cell": {"a": 5.861, "c": 35.612}, "sites": [["Sr", "3a", 0, 0, 0], ["Sr", "6c", 0, 0, 0.1832], ["Sr", "6c", 0, 0, 0.283], ["Al", "3b", 0, 0, 0.5], ["Al", "6c", 0, 0, 0.3764], ["Al", "18h", 0.1632, 0.8368, 0.1011]], "relaxed_in": "r²SCAN", "starting_structure": "a measured one from the Crystallography Open Database"}, "values": {"lines_allowed_by_symmetry": 11, "strongest_line_cm-1": null, "strongest_line_percent_of_area": null, "strongest_line_efficiency_1e-9_per_cm_per_sr": null, "total_efficiency_1e-9_per_cm_per_sr": null, "lines": [{"frequency_cm-1": 75, "symmetry": "Eg", "kinetic_energy_and_motion": "Sr 63%, Al 37%"}, {"frequency_cm-1": 104, "symmetry": "A1g", "kinetic_energy_and_motion": "Sr 99%"}, {"frequency_cm-1": 127, "symmetry": "Eg", "kinetic_energy_and_motion": "Sr 92%"}, {"frequency_cm-1": 128, "symmetry": "A1g", "kinetic_energy_and_motion": "Sr 99%"}, {"frequency_cm-1": 150, "symmetry": "Eg", "kinetic_energy_and_motion": "Al 71%, Sr 29%"}, {"frequency_cm-1": 165, "symmetry": "A1g", "kinetic_energy_and_motion": "Al 99%"}, {"frequency_cm-1": 177, "symmetry": "Eg", "kinetic_energy_and_motion": "Al 96%"}, {"frequency_cm-1": 206, "symmetry": "Eg", "kinetic_energy_and_motion": "Al 90%"}, {"frequency_cm-1": 237, "symmetry": "A1g", "kinetic_energy_and_motion": "Al 99%"}, {"frequency_cm-1": 266, "symmetry": "Eg", "kinetic_energy_and_motion": "Al 99%"}, {"frequency_cm-1": 325, "symmetry": "A1g", "kinetic_energy_and_motion": "Al 99%"}], "optical_modes_by_where_symmetry_allows_them": {"Raman": "5A1g + 6Eg", "infrared": "6A2u + 7Eu", "neither Raman nor infrared": "A1u + A2g"}}, "ground_state": {"method": "r²SCAN", "program": "dft", "energy_above_hull_meV_per_atom": 0, "magnetic_order": "none"}, "notes_on_the_results": {"notes": ["In r²SCAN the crystal has no gap, so any laser would be in resonance.", "A separate calculation of its harmonic spectrum, by frozen waves, found no imaginary mode at its own wavevectors."]}, "run_times": {"this_property": ["r²SCAN DFPT Γ-point phonons with their ground state (14 atoms, 338 k-points): 27 min on 16 vCPUs (AMD EPYC)."]}}